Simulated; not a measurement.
{"formula": "Sr2Pt4Zn5", "space_group": "Fmmm", "property": "Bader charges", "method": {"name": "r²SCAN, with Bader's analysis of the density", "program": "our DFT code", "known_error": "In our tests on over 100 crystals, our DFT code's and VASP's mean charges of an element differed by 0.01 e in the median, and by about 0.3 e at most, in perchlorates, where our DFT code's match a calculation with all the electrons."}, "notes": ["Sites are numbered by element in the order of the structure's list, and are given only where an element's atoms differ by 0.05 e or more.", "A Bader charge is not an oxidation state: in a salt it's usually smaller, and in an alloy it also counts how the atoms share the space.", "Our own script averages the atoms' charges, and gives any maximum of the density on a bond between two like atoms of a non-metal or metalloid to those atoms.", "Electrons between the atoms, as in an electride, count as an atom's unless the density has a maximum there.", "The values leave out spin–orbit coupling."], "structure": {"cell": {"a": 5.572, "b": 9.905, "c": 15.519}, "sites": [["Sr", "8i", 0, 0, 0.3501], ["Pt", "16m", 0, 0.1557, 0.1265], ["Zn", "4a", 0, 0, 0], ["Zn", "8e", 0.25, 0.25, 0], ["Zn", "8f", 0.25, 0.25, 0.25]], "relaxed_in": "r²SCAN", "starting_structure": "a calculated one from the Alexandria database"}, "values": {"mean_charges_e": {"Sr": 1.43, "Pt": -1.1, "Zn": 0.31}, "charges_of_unlike_sites_e": {"Zn1": 0.34, "Zn2": 0.35, "Zn3": 0.25}, "mean_basin_volumes_Å3": {"Sr": 18.8, "Pt": 25.2, "Zn": 15.2}}, "ground_state": {"method": "r²SCAN", "program": "our DFT code", "energy_above_hull_meV_per_atom": 49, "magnetic_order": "none"}, "run_times": {"this_property": ["Our DFT code, r²SCAN single point with Bader charges (11 atoms, 480 k-points): 13 s on 16 vCPUs (AMD EPYC)."]}}